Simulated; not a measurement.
{"film": "amorphous In–Zn oxide (In:Zn = 1:2)", "defect": "one added H", "method": "Plane-wave PAW DFT in VASP 6.6.1, with the potentials In_d, Ga_d_GW, Zn, O and H, at 450 eV, in a periodic amorphous cell of about 72 metal atoms, made self-consistent at the one k-point (¼, ¼, ¼). Each run begins with a rough one in PBEsol, which in a charged cell gives a BRMIX warning, as it starts from neutral atoms. Every run is a single point at a structure that r²SCAN relaxed in our DFT code, in a cell that a learned potential had quenched. A defect's structure is a minimum from a search about one site. It needn't be the lowest there, nor its charge the stable one. The cell has one defect for about 100 O, and a uniform background cancels any charge. Its O are matched to the perfect film's by the least movement, which also names any vacant site, and a distance from the defect is from the nearest of that site and its H. r²SCAN and LAK are meta-GGAs, and HSE06 is a screened hybrid. A quadrupole coupling, as NMR sees it, is C_Q = eQV_zz/h, where V_zz is the largest principal value in size of the electric field gradient at the nucleus, with the atoms at rest and no spin. η is that tensor's asymmetry, from 0 to 1, and near 1 the sign of C_Q means little. Q is 2.85783 for ²H, −25.58 for ¹⁷O, 772 for ¹¹⁵In, 107 for ⁷¹Ga and 122 for ⁶⁷Zn, in mb (Pyykkö, Mol. Phys. 116, 1328, 2018), the last good to 8%. The cores are frozen, so their polarisation is left out. The atoms described are any H, any hydroxyl's O, the nearest metal to any H on metal and, where electrons are trapped, the nearby metal or pair of metals whose spheres gain most s electrons in r²SCAN. Beside an H, those must also match the metals that hold the electrons in our DFT code. If that leaves no O or no metal, the most changed one is added, which is that within 4 Å whose 1s level the defect moves most, up or down. In, Ga and Zn count as bonded to O within 2.65, 2.35 and 2.5 Å, and to H within 2.45, 2.2 and 2.25, and H to O within 1.3.", "film's_making": "The film is modelled by 7 cubic, periodic and stoichiometric cells of 156 atoms, with no surface and no hydrogen of their own. A learned potential cooled each from a melt, at 10 K/ps from 1,900 to 700 K, at no pressure. 1 more of this film's cells was dropped for beginning to crystallise. r²SCAN relaxed the cells to zero pressure, though a cube keeps a shear stress of about 1 GPa, and aged them: it put a vacancy (neutral, and +2) or a proton at each O, or a hydride beside each metal atom, relaxed, undid that and relaxed again, and kept any form that was over 0.04 eV lower with no O–O or metal–metal bond. A wider search can still find lower ones. A sputtered or ALD film isn't made so, and its structure may differ.", "known_errors": "Against PySCF's r²SCAN with all electrons in 11 small molecules, the gradients at In, Ga and Zn were on average 10 to 12% too small with the usual potentials, and 2 to 4% with semicore ones, which free the next s and p shells. With either they were about 4% too small at O, and 3% too large at H. In four cells of amorphous InGaZnO₄, semicore potentials raised In's by 10%, Ga's by 9% and Zn's by 4%. No value here is corrected for that. In five defects' cells with the usual potentials, a cutoff of 600 eV or four k-points moved an element's in r²SCAN by under 1% on average. No larger cell was tried, and no second code has repeated a film.", "lab_check": "Against seven measured couplings of Zn, Ga and O in crystalline oxides and hydroxides, r²SCAN's median miss was 20%, which misses our bar of 15%, LAK's 20% and HSE06's 18%. r²SCAN's were 20 to 26% too small at three Ga, 43% at the one Zn, and up to 17% too large at three O. With semicore potentials, which we tried afterwards, its median miss was 18%. We found none at In or H, or in a film.", "series": "Quadrupole couplings: added H atoms in amorphous In–Zn oxide (In:Zn = 1:2)", "cell": {"name": "cell 5, site 111", "atoms_with_no_defect": "In24 Zn48 O84", "side_Å": 12.48, "film's_density_g/cm³": 6.17}, "charge": "+1", "hydrogen_is": "a hydroxyl", "atoms_within_4_Å_of_the_defect_or_described_below,_by_their_numbers_in_this_cell,_xyz_in_Å": "H 156: 0.00 0.00 0.00; O 111: -0.85 -0.55 -0.19; O 99: 1.19 0.78 0.42; Zn 40: -1.42 -0.69 1.63; Zn 41: 0.08 -2.34 -0.37; Zn 50: 1.70 1.05 -1.43; O 82: 0.01 1.09 -2.32; In 14: -1.85 1.29 -1.23; Zn 52: 2.28 -0.54 1.34; In 0: 0.41 2.14 1.73; O 107: -1.61 2.25 0.72; O 73: 1.67 -2.30 0.71; O 78: -0.74 0.86 2.93; O 114: 2.72 -0.50 -1.94; O 105: -0.53 -2.07 2.66; In 8: -0.46 -0.99 -3.28; O 136: 0.33 -2.64 -2.25; O 113: -2.34 -0.29 -2.75; Zn 39: 0.23 -0.64 3.73; O 109: -3.19 -0.30 2.07; O 72: 2.12 -0.49 3.33; O 145: -1.34 -3.75 -0.34", "about_this_form": ["The film doesn't go back once this defect is undone, so its changes include a lasting rearrangement."], "nuclei": [{"nucleus": "²H of atom 156", "is": "a hydroxyl's H", "neighbours_(and_how_many_O_each_metal_has)": "nearest O at 1.031 and 1.48 Å; its O has Zn at 1.92 Å (4 O), Zn at 2.02 Å (4 O), In at 2.34 Å (6 O)", "C_Q_MHz": {"r²SCAN": 0.129, "LAK": 0.122, "HSE06": 0.128}, "η": {"r²SCAN": 0.03, "LAK": 0.03, "HSE06": 0.03}}, {"nucleus": "¹⁷O of atom 111", "is": "a hydroxyl's O", "neighbours_(and_how_many_O_each_metal_has)": "Zn at 1.92 Å (4 O), Zn at 2.02 Å (4 O), In at 2.34 Å (6 O); H at 1.031 Å", "from_the_defect_Å": 1.03, "in_the_perfect_film": "Zn at 1.92 Å (4 O), Zn at 1.99 Å (4 O), Zn at 2.06 Å (4 O), In at 2.28 Å (6 O)", "moved_from_there_Å": 0.37, "in_the_perfect_film_in_r²SCAN": {"C_Q_MHz": 4.24, "η": 0.13}, "C_Q_MHz": {"r²SCAN": -2.27, "LAK": -2.67, "HSE06": -2.26}, "η": {"r²SCAN": 0.62, "LAK": 0.48, "HSE06": 0.65}}, {"nucleus": "¹¹⁵In of atom 0", "is": "the most changed metal within 4 Å", "neighbours": "O at 2.04, 2.09, 2.09, 2.21 and 2.26 Å; nearest metal Zn at 2.94 Å", "from_the_defect_Å": 2.78, "in_the_perfect_film": "O at 2.02, 2.08, 2.09, 2.23 and 2.26 Å; nearest metal Zn at 2.94 Å", "moved_from_there_Å": 0.1, "in_the_perfect_film_in_r²SCAN": {"C_Q_MHz": 250, "η": 0.96}, "C_Q_MHz": {"r²SCAN": 233, "LAK": 231, "HSE06": 246}, "η": {"r²SCAN": 0.98, "LAK": 0.99, "HSE06": 0.98}}], "other_atoms_within_4_Å": {"columns": "the atom (and its neighbours), its distance from the defect in Å, C_Q in MHz in the perfect film in r²SCAN, the same here in r²SCAN, LAK and HSE06, and η here in r²SCAN", "rows": ["O 99 (InZn2, was InZn3) 1.48 -2.85 2.86 2.64 3.01 0.47", "Zn 40 (4 O) 2.27 25.7 30.7 31.1 31.0 0.44", "Zn 41 (4 O) 2.37 -11.7 -15.7 -15.9 -16.3 0.56", "Zn 50 (4 O) 2.45 18.4 14.3 14.5 14.6 0.68", "O 82 (In2Zn2, was InZn3) 2.56 2.08 0.97 0.97 1.06 0.96", "In 14 (6 O) 2.57 -54 -99 -98 -104 0.61", "Zn 52 (4 O) 2.69 -13.5 9.5 9.6 9.7 0.76", "O 107 (In3Zn) 2.86 -1.96 -2.59 -2.48 -2.70 0.46", "O 73 (InZn3) 2.92 2.88 2.85 2.71 2.96 0.51", "O 78 (In2Zn2) 3.14 2.31 2.54 2.42 2.68 0.42", "O 114 (InZn3) 3.38 1.70 2.52 2.42 2.54 0.28", "O 105 (Zn4) 3.42 1.68 2.16 2.05 2.24 0.50", "In 8 (5 O, was 4 O) 3.46 158 -299 -298 -318 0.54", "O 136 (In2Zn2) 3.48 1.73 1.39 1.32 1.48 0.90", "O 113 (In2Zn2) 3.62 -3.24 -3.28 -3.06 -3.46 0.72", "Zn 39 (4 O) 3.79 12.2 12.4 12.7 12.7 0.77", "O 109 (InZn3) 3.81 -1.87 -2.34 -2.17 -2.48 0.70", "O 72 (InZn3) 3.98 -1.76 -1.59 -1.51 -1.69 0.53", "O 145 (InZn3) 4.00 0.74 0.77 0.65 0.87 0.66"]}, "run_times": ["r²SCAN ground state, with core levels and field gradients, in VASP, 2 runs (156 to 157 atoms): 507 to 573 s each on 16 vCPUs (AMD EPYC).", "LAK ground state, with core levels and field gradients, in VASP (157 atoms): 826 s on 16 vCPUs (AMD EPYC).", "HSE06 ground state, with core levels and field gradients, in VASP (157 atoms): 3,074 s on 16 vCPUs (AMD EPYC)."]}